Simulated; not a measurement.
{"series": "Loss of an alkene from NEtMe in MH2(NEtMe), in the gas", "what_changes": "the central atom, M", "about": "These values are gathered from the members' own records, and the series may have further members that aren't given here. A pair of members is compared in the methods that have both. The methods disagree on it if two put it in opposite orders, each by more than any stated margin, and it's otherwise too close to tell if one is within that margin. Signs are counted likewise. A percentage is null where the mean size is within the margin. Agreement between methods doesn't show that they're right.", "quantities": [{"quantity": "the reaction's enthalpy at 298 K, in kJ/mol", "methods_and_checks": ["Single points, in Gaussian bases, on PBE0-D3(BJ) structures, with shared vibrational and spin–orbit terms. CCSD(T) is in a triple-zeta basis, with MP2's correction to quadruple zeta. A member may never have been made. The check that follows covers only the members that are marked as within it. On 16 measured enthalpies of reductive elimination (of H2, CH4, SiH4 or a halogen, mostly from groups 13 and 14), ωB97M-V is off by a mean of 11 kJ/mol (3.7%), and passes the marks that were set beforehand."], "members": [{"member": "BH2(NEtMe)", "ωB97M-V": 81.0, "PBE0-D3(BJ)": 93.9, "r²SCAN-D4": 85.5, "ωB97M(2)": 84.1, "CCSD(T)": 79.3}, {"member": "AlH2(NEtMe)", "ωB97M-V": 75.3, "PBE0-D3(BJ)": 89.5, "r²SCAN-D4": 80.8, "ωB97M(2)": 78.0, "CCSD(T)": 72.6}, {"member": "GaH2(NEtMe)", "ωB97M-V": 77.1, "PBE0-D3(BJ)": 91.0, "r²SCAN-D4": 83.1, "ωB97M(2)": 80.6, "CCSD(T)": 76.0}, {"member": "InH2(NEtMe)", "ωB97M-V": 77.9, "PBE0-D3(BJ)": 91.9, "r²SCAN-D4": 84.6, "ωB97M(2)": 81.2, "CCSD(T)": 76.3}, {"member": "PH2(NEtMe)", "ωB97M-V": 77.4, "PBE0-D3(BJ)": 90.8, "r²SCAN-D4": 82.4, "ωB97M(2)": 80.3, "CCSD(T)": 75.1}, {"member": "AsH2(NEtMe)", "ωB97M-V": 77.5, "PBE0-D3(BJ)": 90.8, "r²SCAN-D4": 82.4, "ωB97M(2)": 80.6, "CCSD(T)": 75.7}, {"member": "SbH2(NEtMe)", "ωB97M-V": 76.2, "PBE0-D3(BJ)": 90.0, "r²SCAN-D4": 81.1, "ωB97M(2)": 79.4, "CCSD(T)": 74.6}, {"member": "BiH2(NEtMe)", "ωB97M-V": 78.9, "PBE0-D3(BJ)": 92.9, "r²SCAN-D4": 84.4, "ωB97M(2)": 82.8, "CCSD(T)": 78.1}], "agreement": {"margin": 4.0, "all methods": {"on_each_member's_sign": {"agree": 8, "disagree": 0}, "on_each_pair's_order": {"agree": 1, "disagree": 0, "too_close_to_tell": 27}}, "PBE0-D3(BJ) against ωB97M-V": {"on_each_member's_sign": {"agree": 8, "disagree": 0}, "on_each_pair's_order": {"agree": 1, "disagree": 0, "too_close_to_tell": 27}, "mean_difference": 13.7, "mean_absolute_difference_as_percent_of_the_mean_size": 17.6, "mean_absolute_difference_in_changes_between_members_as_percent_of_their_mean_size": null}, "r²SCAN-D4 against ωB97M-V": {"on_each_member's_sign": {"agree": 8, "disagree": 0}, "on_each_pair's_order": {"agree": 2, "disagree": 0, "too_close_to_tell": 26}, "mean_difference": 5.37, "mean_absolute_difference_as_percent_of_the_mean_size": 6.9, "mean_absolute_difference_in_changes_between_members_as_percent_of_their_mean_size": null}, "ωB97M(2) against ωB97M-V": {"on_each_member's_sign": {"agree": 8, "disagree": 0}, "on_each_pair's_order": {"agree": 2, "disagree": 0, "too_close_to_tell": 26}, "mean_difference": 3.21, "mean_absolute_difference_as_percent_of_the_mean_size": 4.1, "mean_absolute_difference_in_changes_between_members_as_percent_of_their_mean_size": null}, "CCSD(T) against ωB97M-V": {"on_each_member's_sign": {"agree": 8, "disagree": 0}, "on_each_pair's_order": {"agree": 2, "disagree": 0, "too_close_to_tell": 26}, "mean_difference": -1.7, "mean_absolute_difference_as_percent_of_the_mean_size": 2.2, "mean_absolute_difference_in_changes_between_members_as_percent_of_their_mean_size": null}}}, {"quantity": "the saddle point's enthalpy over the separate reactants at 298 K, in kJ/mol", "methods_and_checks": ["Single points, in Gaussian bases, on PBE0-D3(BJ) structures, with shared vibrational and spin–orbit terms. CCSD(T) is in a triple-zeta basis, with MP2's correction to quadruple zeta. A member may never have been made. The check that follows covers only the members that are marked as within it. A check on 9 measured activation energies (of β-hydride elimination from alkyls of B, Al and Ga, and of the decay of SiH4, Si2H6 and GeH4) missed its marks, as only 5 gave a saddle in PBE0. With ωB97M-V added for such saddles, 9 of the same cases give one, and ωB97M-V is off by a mean of 10 kJ/mol (6.3%), and most on Si2H6, whose saddle lies under its products. Its changes between like molecules are 83% off, and too few are clear for a verdict."], "members": [{"member": "BH2(NEtMe)", "ωB97M-V": 364.9, "PBE0-D3(BJ)": 356.0, "r²SCAN-D4": 340.3, "ωB97M(2)": 370.5, "CCSD(T)": 370.5}, {"member": "AlH2(NEtMe)", "ωB97M-V": 313.0, "PBE0-D3(BJ)": 305.3, "r²SCAN-D4": 300.2, "ωB97M(2)": 314.9, "CCSD(T)": 312.8}, {"member": "GaH2(NEtMe)", "ωB97M-V": 302.7, "PBE0-D3(BJ)": 292.2, "r²SCAN-D4": 286.1, "ωB97M(2)": 305.9, "CCSD(T)": 302.6}, {"member": "InH2(NEtMe)", "ωB97M-V": 278.3, "PBE0-D3(BJ)": 264.4, "r²SCAN-D4": 257.4, "ωB97M(2)": 279.8, "CCSD(T)": 274.2}, {"member": "PH2(NEtMe)", "ωB97M-V": 288.0, "PBE0-D3(BJ)": 279.8, "r²SCAN-D4": 269.8, "ωB97M(2)": 287.6, "CCSD(T)": 285.2}, {"member": "AsH2(NEtMe)", "ωB97M-V": 273.3, "PBE0-D3(BJ)": 263.1, "r²SCAN-D4": 253.8, "ωB97M(2)": 273.8, "CCSD(T)": 270.6}, {"member": "SbH2(NEtMe)", "ωB97M-V": 265.9, "PBE0-D3(BJ)": 251.1, "r²SCAN-D4": 240.7, "ωB97M(2)": 265.0, "CCSD(T)": 260.0}, {"member": "BiH2(NEtMe)", "ωB97M-V": 253.9, "PBE0-D3(BJ)": 236.0, "r²SCAN-D4": 225.3, "ωB97M(2)": 252.6, "CCSD(T)": 246.8}], "agreement": {"margin": 4.0, "all methods": {"on_each_member's_sign": {"agree": 8, "disagree": 0}, "on_each_pair's_order": {"agree": 27, "disagree": 0, "too_close_to_tell": 1}}, "PBE0-D3(BJ) against ωB97M-V": {"on_each_member's_sign": {"agree": 8, "disagree": 0}, "on_each_pair's_order": {"agree": 27, "disagree": 0, "too_close_to_tell": 1}, "mean_difference": -11.5, "mean_absolute_difference_as_percent_of_the_mean_size": 3.9, "mean_absolute_difference_in_changes_between_members_as_percent_of_their_mean_size": 10.8}, "r²SCAN-D4 against ωB97M-V": {"on_each_member's_sign": {"agree": 8, "disagree": 0}, "on_each_pair's_order": {"agree": 27, "disagree": 0, "too_close_to_tell": 1}, "mean_difference": -20.8, "mean_absolute_difference_as_percent_of_the_mean_size": 7.1, "mean_absolute_difference_in_changes_between_members_as_percent_of_their_mean_size": 15.7}, "ωB97M(2) against ωB97M-V": {"on_each_member's_sign": {"agree": 8, "disagree": 0}, "on_each_pair's_order": {"agree": 28, "disagree": 0}, "mean_difference": 1.26, "mean_absolute_difference_as_percent_of_the_mean_size": 0.7, "mean_absolute_difference_in_changes_between_members_as_percent_of_their_mean_size": 6.9}, "CCSD(T) against ωB97M-V": {"on_each_member's_sign": {"agree": 8, "disagree": 0}, "on_each_pair's_order": {"agree": 27, "disagree": 0, "too_close_to_tell": 1}, "mean_difference": -2.16, "mean_absolute_difference_as_percent_of_the_mean_size": 1.2, "mean_absolute_difference_in_changes_between_members_as_percent_of_their_mean_size": 11.7}}}]}